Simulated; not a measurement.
{"formula": "TlRa2Cu2CmO7", "space_group": "Pmm2", "property": "Bader charges", "method": {"name": "r²SCAN+U (U = 3 eV on Cu), with Bader's analysis of the density", "program": "our DFT code", "known_error": "In our tests on over 100 crystals, our DFT code's and VASP's mean charges of an element differed by 0.01 e in the median, and by about 0.3 e at most, in perchlorates, where our DFT code's match a calculation with all the electrons."}, "notes": ["A Bader charge is not an oxidation state: in a salt it's usually smaller, and in an alloy it also counts how the atoms share the space.", "Our own script averages the atoms' charges, and gives any maximum of the density on a bond between two like atoms of a non-metal or metalloid to those atoms.", "The values leave out spin–orbit coupling.", "The remaining notes are on the crystal's structure and ground state.", "Nearly all the compounds of Cm and Ra from which the hull is built are copies of like elements' compounds, so a missing competing phase is likelier than usual.", "In our tests on ten oxides and oxychlorides of divalent Cu, the gap in r²SCAN with a U missed measured ones by 0.4 eV on average, and was from 1.0 too narrow to 0.4 too wide.", "With spin–orbit coupling a gap in r²SCAN+U is usually too narrow, so it needn't be nearer the real one than the gap without.", "r²SCAN+U can choose the wrong magnetic order, or give one to a crystal that really has none.", "Where Cu is beyond divalent, the gap and the moments can be false: r²SCAN with a U gave both to LaCuO₃, whose films are paramagnetic metals (Wang et al., arXiv:2504.07369, 2025)."], "values": {"mean_charges_e": {"Tl": 1.37, "Ra": 1.6, "Cu": 1.07, "Cm": 2.11, "O": -1.26}, "mean_basin_volumes_Å3": {"Tl": 19.8, "Ra": 25.3, "Cu": 10.6, "Cm": 15.9, "O": 13.3}}, "structure": {"cell": {"a": 3.912, "b": 13.005, "c": 3.942}, "sites": [["Tl", "1a", 0, 0, 0], ["Ra", "2h", 0.5, 0.2055, 0.4357], ["Cu", "2g", 0, 0.3727, 0.9362], ["Cm", "1d", 0.5, 0.5, 0.4365], ["O", "1c", 0.5, 0, 0.3158], ["O", "2g", 0, 0.1602, 0.9196], ["O", "2g", 0, 0.3848, 0.4361], ["O", "2h", 0.5, 0.3854, 0.9372]], "relaxed_in": "r²SCAN+U (U = 3 eV on Cu)", "starting_structure": "a guess, made by putting other elements into another crystal's structure, with its cell estimated from like compounds, by learned potentials and a fit to DFT's volumes"}, "ground_state": {"method": "r²SCAN+U", "program": "our DFT code", "energy_above_hull_meV_per_atom": 3, "magnetic_order": "antiferromagnetic"}, "run_times": {"this_property": ["Our DFT code, r²SCAN+U single point with Bader charges (26 atoms, 100 k-points, spin-polarised): 3.2 min on 16 vCPUs (Intel Xeon)."]}}